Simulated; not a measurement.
{"formula": "RuIrO4", "space_group": "I4_1md", "property": "phonon-limited electrical resistivity", "method": {"name": "An attempt at harmonic phonons and their coupling to the electrons by linear response in r²SCAN, without spin–orbit coupling, and then at the Boltzmann equation, whose result our own script scales to the converged plasma energy", "program": "dft", "known_error": "In our tests it gave 0.35 to 1.6 times the measured resistivities of 37 compounds, and typically 0.85 times."}, "notes": ["By Drude's formula, the resistivity is scaled from the plasma energy on the Fermi surface's mesh to the converged one. The mean free path isn't scaled, and its change with the mesh isn't given. With an eighth of the points on the mesh for the Fermi surface, the resistivity comes out within 1%, and the wire's differs by under 1%. The full mesh's density of states is within 3% of the converged one. The phonons' own mesh wasn't refined. At q = (0.5, 0, 0.5) in the reciprocal axes of the cell that is given, where a distortion would double the primitive cell, the phonons are merely interpolated, so an instability there could be missed.", "Spin–orbit coupling is left out, which may matter with Ir.", "The remaining notes are on the crystal's structure and ground state.", "Without a U, r²SCAN can turn an insulating oxide or halide with moments into a metal.", "The magnetic orders were compared without spin–orbit coupling, which is strong on Ru, and can change which is lowest.", "r²SCAN can give a metal moments that are too large, or that the real one lacks, and can choose the wrong order."], "caution": "Some of these results are doubtful; see the notes after them.", "structure": {"cell": {"a": 6.344, "c": 6.286}, "sites": [["Ru", "4a", 0, 0, 0], ["Ir", "4a", 0, 0, 0.4986], ["O", "8b", 0, 0.1926, 0.7502], ["O", "8b", 0, 0.1926, 0.2484]], "relaxed_in": "r²SCAN", "starting_structure": "a calculated one from the Open Quantum Materials Database"}, "values": {"resistivity_300K_microohm_cm": null}, "ground_state": {"method": "r²SCAN", "program": "dft", "energy_above_hull_meV_per_atom": 0, "magnetic_order": "antiferromagnetic"}, "notes_on_the_results": {"notes": ["No value is given. The ground state has moments, which a run in PBEsol didn't keep, and this calculation is of the crystal without them.", "The run's numbers follow all the same. They may be far off.", "The DFT code relaxed the crystal again in r²SCAN, where its volume is 0.4% smaller. Linear response gave its harmonic phonons and their coupling to the electrons, on a mesh that stands for a supercell 13 Å wide. The electrons' smearing of 0.4 eV, with which the phonons were calculated, can hide a weak charge-density wave. For the sums over the Fermi surface, the phonons and their coupling were interpolated onto a much denser mesh.", "By the Boltzmann equation, phonons give a perfect crystal 12.2 μΩ cm at 300 K, as the inverse of its mean conductivity. It is 9.81 in the plane of a and b, and 23.8 along c.", "Carriers, in r²SCAN: a plasma energy of 3.50 eV, 0.44 states per eV per atom at the Fermi level, and a root mean square speed of 0.34 × 10⁶ m/s. The plasma energy is a root mean square over directions. It is 3.88 in the plane of a and b, and 2.56 along c.", "Scattering: λ = 0.19, and λ_tr = 0.20 with each collision counted by how much it turns the current. Half of λ_tr comes from phonons under 67.5 meV. The lifetime, by Drude's formula, is 32.8 fs.", "In μΩ cm, the resistivity is 1207 λ_tr over the square of the plasma energy in eV, times 0.66 for how fully 300 K excites the phonons, and times 0.95 for the rest: the current favours the states that scatter least, and the bands change within kT of the Fermi level. With only the temperature and the phonons' excitation changed, as in Ziman's formula, it rises by 0.567% per K at 300 K, and falls to 0.58 μΩ cm at 77 K, where that formula errs high. Half of the resistivity at 77 K comes from phonons under 21.1 meV.", "The mean free path, weighted by the current, is 12.7 nm. A square wire 8 nm wide along a, the best of three directions at right angles, would have 18.3 μΩ cm, if its walls scatter every electron diffusely. Wires in other directions may differ: in our two tests on cubic metals, they gave up to 7% more in NiAl, and about twice as much in ReO₃.", "The remaining notes are on the crystal's structure and ground state.", "Spin–orbit coupling takes the ground state's density of states at the Fermi level from 0.23 to 0.28 per eV per atom."]}, "run_times": {"this_property": ["r²SCAN single point, 2 runs (12 atoms): 7 s (72 k-points) and 20 s (9×9×9 k-mesh) on 4 vCPUs (AMD EPYC).", "r²SCAN relaxation (12 atoms, 7×7×7 k-mesh, 5 steps): 8 s on 16 vCPUs (AMD EPYC).", "r²SCAN DFPT electron–phonon coupling with its ground state, Boltzmann resistivity and Eliashberg equations (12 atoms, 432 k-points, 16-point q-mesh, 8,192-point fine k- and q-mesh): 66 min on 60 vCPUs (AMD EPYC).", "Together these used 66 vCPU-hours."]}}